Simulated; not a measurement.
{"formula": "NiRh3Ge4", "space_group": "Pm", "property": "Bader charges", "method": {"name": "r²SCAN, with Bader's analysis of the density", "program": "our DFT code", "known_error": "In our tests on over 100 crystals, our DFT code's and VASP's mean charges of an element differed by 0.01 e in the median, and by about 0.3 e at most, in perchlorates, where our DFT code's match a calculation with all the electrons."}, "notes": ["Sites are numbered by element in the order of the structure's list, and are given only where an element's atoms differ by 0.05 e or more.", "A Bader charge is not an oxidation state: in a salt it's usually smaller, and in an alloy it also counts how the atoms share the space.", "Our own script averages the atoms' charges, and gives any maximum of the density on a bond between two like atoms of a non-metal or metalloid to those atoms.", "Electrons between the atoms, as in an electride, count as an atom's unless the density has a maximum there."], "structure": {"cell": {"a": 5.529, "b": 3.396, "c": 6.284, "beta": 90.03}, "sites": [["Ni", "1a", 0, 0, 0], ["Rh", "1a", 0.4996, 0, 0.9048], ["Rh", "1b", 0.4952, 0.5, 0.5032], ["Rh", "1b", 0.9928, 0.5, 0.402], ["Ge", "1a", 0.1883, 0, 0.6317], ["Ge", "1a", 0.6882, 0, 0.2702], ["Ge", "1b", 0.3039, 0.5, 0.1299], ["Ge", "1b", 0.8104, 0.5, 0.7798]], "relaxed_in": "r²SCAN", "starting_structure": "a calculated one from the Open Quantum Materials Database"}, "values": {"mean_charges_e": {"Ni": -0.07, "Rh": -0.45, "Ge": 0.35}, "charges_of_unlike_sites_e": {"Rh1": -0.48, "Rh2": -0.42, "Rh3": -0.44, "Ge1": 0.39, "Ge2": 0.37, "Ge3": 0.35, "Ge4": 0.31}, "mean_basin_volumes_Å3": {"Ni": 12.4, "Rh": 16.5, "Ge": 14.0}}, "ground_state": {"method": "r²SCAN", "program": "our DFT code", "energy_above_hull_meV_per_atom": 0, "magnetic_order": "none"}, "run_times": {"this_property": ["Our DFT code, r²SCAN single point with Bader charges (8 atoms, 720 k-points): 32 s on 16 vCPUs (AMD EPYC)."]}}